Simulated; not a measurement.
{"formula": "MgMnCu4Ga2", "space_group": "P4/mmm", "property": "relaxed structure and formation energy", "method": {"name": "r²SCAN", "program": "dft", "known_error": "On magnetic metals in our tests, it missed measured formation enthalpies by 0.08 eV per atom and volumes by 2% on average. Its competing phases and elements may have used any of our builds. Put on one zero, their energies agreed within 0.13 meV per atom in nine of ten, but about one magnetic run in fifty ended in another state."}, "notes": ["A learned potential took the relaxation's first steps, and DFT finished it. No distortion of lower symmetry was looked for, except any that an order of spins or orbitals brings, so the crystal may be unstable against one.", "The hull is built from a list of measured and predicted phases of these elements, in the same method. Most of those were relaxed by a learned potential and then loosely by DFT, which in a few left the potential's cell as it was.", "In our tests the cohesive energies of 22 transition metals missed by 0.4 eV per atom on average, and a compound carries its elements' errors in proportion.", "The states at the Fermi level are averaged over about 0.1 eV.", "A label such as Ga1 counts that element's sites, in the structure's order.", "Our list of phases has no other structure of this formula, so none was compared.", "r²SCAN can give a metal moments that are too large, or that the real one lacks, and can choose the wrong order."], "structure": {"cell": {"a": 4.261, "c": 5.894}, "sites": [["Mg", "1a", 0, 0, 0], ["Mn", "1d", 0.5, 0.5, 0.5], ["Cu", "4i", 0, 0.5, 0.2595], ["Ga", "1b", 0, 0, 0.5], ["Ga", "1c", 0.5, 0.5, 0]], "relaxed_in": "r²SCAN", "before_relaxation": {"source": "a calculated one from the Open Quantum Materials Database", "space_group": "P4/mmm", "cell": {"a": 4.22, "c": 6.098}, "sites": [["Mg", "1a", 0, 0, 0], ["Mn", "1d", 0.5, 0.5, 0.5], ["Cu", "4i", 0, 0.5, 0.2593], ["Ga", "1b", 0, 0, 0.5], ["Ga", "1c", 0.5, 0.5, 0]]}}, "values": {"formation_energy_eV_per_atom": -0.134, "energy_above_hull_meV_per_atom": 56, "cohesive_energy_eV_per_atom": 3.41, "band_gap_eV": 0.0, "states_at_fermi_level_per_eV_per_atom": 0.25, "unenhanced_sommerfeld_coefficient_mJ_per_K2_per_mol_of_atoms": 0.58, "density_g_per_cm3": 7.34, "volume_Å3_per_atom": 13.38, "magnetic_order": "ferromagnetic", "kind_of_order_is_decided_in_this_method": true, "net_moment_μB_per_formula_unit": 4.05, "dimensions_of_bonding": 3, "is_polar": false, "nearest_neighbours_Å": {"Cu–Ga": 2.56, "Mn–Cu": 2.56, "Mg–Cu": 2.62}, "neighbours": {"Mg": "8 Cu at 2.62 Å and 6 Ga (2 at 2.95 and 4 at 3.01 Å)", "Mn": "8 Cu at 2.56 Å and 6 Ga (2 at 2.95 and 4 at 3.01 Å)", "Cu": "2 Mn at 2.56 Å, 4 Ga (2 at 2.56 and 2 at 2.62 Å), 2 Mg at 2.62 Å and 6 Cu (1 at 2.83, 4 at 3.01 and 1 at 3.06 Å)", "Ga1": "8 Cu at 2.56 Å, 2 Mg at 2.95 Å and 4 Mn at 3.01 Å", "Ga2": "8 Cu at 2.62 Å, 2 Mn at 2.95 Å and 4 Mg at 3.01 Å"}, "lowest_mixture_of_other_formulas": [{"formula": "Mn2Cu3Ga", "space_group": "R-3m", "share_of_atoms": 0.375, "formation_energy_eV_per_atom": -0.174, "structure_is_from": "the Materials Project"}, {"formula": "Mg2Cu6Ga5", "space_group": "Pm-3", "share_of_atoms": 0.339, "formation_energy_eV_per_atom": -0.191, "structure_is_from": "the Materials Project"}, {"formula": "Mg2Cu3Ga", "space_group": "P6_3/mmc", "share_of_atoms": 0.219, "formation_energy_eV_per_atom": -0.238, "structure_is_from": "Alexandria"}, {"formula": "Cu9Ga4", "space_group": "P-43m", "share_of_atoms": 0.068, "formation_energy_eV_per_atom": -0.118, "structure_is_from": "the Materials Project"}], "energy_above_that_mixture_meV_per_atom": 56}, "notes_on_the_results": {"notes": ["The formation energy is relative to hcp Mg, antiferromagnetic δ-Mn (lower in r²SCAN than its usual form), fcc Cu and α-Ga."]}, "run_times": {"relaxation_and_ground_state": ["The learned potential PET-OMat, first guess at the structure, which DFT may not use (8 atoms): 9 s on 4 vCPUs (Intel Xeon).", "r²SCAN single point, 10 runs (spin-polarised): from 6 s (8 atoms, 96 k-points) to 20 s (8 atoms, 864 k-points) on 4 vCPUs (AMD EPYC), summing to 2.2 min.", "r²SCAN single point, 4 runs (spin-polarised): from 11 s (16 atoms, 250 k-points, light settings) to 29 s (32 atoms, 128 k-points, light settings) on 16 vCPUs (AMD EPYC), summing to 70 s.", "r²SCAN relaxation, 4 runs (spin-polarised): from 7 s (8 atoms, 384 k-points, 5 steps) to 28 s (16 atoms, 196 k-points, 6 steps) on 16 vCPUs, summing to 64 s.", "r²SCAN relaxation (16 atoms, 196 k-points, spin-polarised, 6 steps): 3.9 min on 16 vCPUs (Intel Xeon).", "r²SCAN single point, 2 runs (16 atoms, spin-polarised): 69 s (384 k-points) and 72 s (432 k-points) on 16 vCPUs (AMD EPYC).", "r²SCAN single point with band energies (8 atoms, 864 k-points, bands at 207 k-points, spin-polarised): 16 s on 16 vCPUs (Intel Xeon).", "Together these used 2.5 vCPU-hours."]}}